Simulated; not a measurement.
{"material": "amorphous SiO₂/largely crystalline HfO₂ with an oxide layer of P, at 3.6×10¹⁴ cations/cm²", "family": "thinner and thicker dipole layers between amorphous silica and largely crystalline hafnia", "design": {"dopant": "P", "codopant": null, "share": 50, "cations": 4}, "added_cations_1e14_per_cm2": {"P": 3.63}, "method": "Learned potentials made this structure. NEP89 quenched the two films, and PET-MAD relaxed them, and then, with every mass set to 25 u, melted the middle of the stack at 5000 K, held it at 3200 K for 4.5 ps, cooled it to 1400 K in 9 ps and then to 100 K, and relaxed it. r²SCAN at 500 eV (PAW, Γ point, dipole correction) then relaxed it for up to 12 steps, towards 0.12 eV/Å. Atoms tagged 0 stayed where the potentials put them, and those tagged 2 moved as one body. The undoped stacks' and crystalline oxides' values were calculated beforehand in the DFT code, with the same PAW files. A threshold shift is the vacuum step of a blank, which is the same stack with a layer of HfO₂, less this stack's. In trials with P alone, at eight cations a cell, no chain of bonds joined the silica to the hafnia in 3 of 16 cells. The shift of such a cell is that of two separate faces with the oxide between them, and not of a bonded gate stack. The blank's layer has as many cations as this one. What HSE06 adds to the blank is taken from a blank with eight. No cell was tested for whether bonds still join the silica to the hafnia.", "check_against_measurements": "At this dose the method failed its check. With La, Al and Y, mean shifts from the blank were 0.165 V off, where predicting no shift gives 0.166, though the three came out in the measured order. From the stack with no layer, which wasn't the check's zero, they were 0.05 V off. The measured values were interpolated or scaled from other doses, and the other elements and quantities are unchecked at this one. No measured shift was compared for P.", "limits": "There is no silicon channel, gate metal or fixed charge, and the layer was put at the interface by hand. The potentials have no explicit long-range electrostatics. PET-MAD's energies favour large dipoles more than r²SCAN's do, so it probably exaggerates differences between layers. The slab's free faces can set its gap. The melt's height is fixed by an assumed volume for each oxide, which the added thickness mostly repeats.", "note": "This is one small glass. Its step scatters from glass to glass by 0.6 to 1.2 V, depending on the layer, so only the mean of many is a prediction. A state's shares are as the DFT code divides it among the atoms, and another division would give other shares.", "zero_of_the_shifts": "The blank only adds HfO₂ to HfO₂, which should shift nothing, yet its vacuum step lies 0.21 ± 0.05 V from that of the stack with no layer, for an unknown cause. So the zero of these shifts is unsure by about that much, and those from the blank were mostly more negative than the measured ones.", "threshold_shift_of_all_cells_V": {"mean": -0.43, "standard_error": 0.091, "cells": 123, "mean_from_the_stack_with_no_layer": -0.207}, "r2SCAN": {"vacuum_step_hafnia_less_silica_eV": -0.732, "slab_gap_eV": 4.351, "highest_filled_state_shares": {"Si": 0.0, "O": 0.94, "Hf": 0.06, "P": 0.0}, "lowest_empty_state_shares": {"Si": 0.0, "O": 0.41, "Hf": 0.59, "P": 0.0}, "threshold_shift_V": -1.011, "largest_force_left_eV_per_angstrom": 0.39, "dopants": {"P": {"effective_coordination_number": 3.92, "oxygen_bond_angstrom": 1.535, "share_of_its_oxygens_on_Si": 0.25, "share_of_its_oxygens_on_Hf": 0.69}}, "Si_O_Si_bridges": 45, "oxygens_on_one_Si": 6, "O_O_bonds": 0}, "structure_from_the_learned_potentials": {"cell_angstrom": [10.5, 10.5, 29.0], "elements": "Si O O O O O O Si O Si O O Si O Si Si O O O O O O O Si O Si Si Si O Si O O Si O Si O O O Si Si O O O O O O Si Si O O O O O O Si Si O O O O O Si Si O O O O Si O Si O Si O Hf Hf O Hf Hf Hf O O Hf Hf O O Hf Hf O Hf O O O O O O O Hf O Hf Hf O O O Hf O O O O O O Hf O O Hf O O O Hf O O O Hf O O O Hf O Hf O O O O O O O Hf Hf O Hf Hf O O O O O O O O O P P O O P O O P O", "tags": "00010101010100010110011010101001110000010110100111100011001011001011111012222121222122121121212221111221221122111111122222211221112121211221211111111111111111", "positions_angstrom": [[4.192, 7.309, 6.447], [10.113, 2.678, 7.123], [5.676, 0.878, 5.325], [4.437, 4.594, 12.301], [7.445, 2.252, 6.83], [4.191, 7.321, 12.385], [2.158, 2.069, 6.601], [5.399, 8.336, 11.926], [2.629, 6.923, 6.219], [10.217, 2.84, 13.376], [1.363, 6.406, 8.547], [2.428, 5.922, 11.025], [7.486, 5.762, 8.781], [6.693, 7.176, 8.668], [5.198, 10.013, 6.144], [8.491, 0.286, 9.957], [8.448, 8.192, 6.58], [7.606, 5.505, 10.367], [8.85, 7.82, 10.959], [10.499, 6.681, 6.18], [5.989, 3.708, 5.457], [3.807, 2.922, 10.444], [2.474, 10.434, 12.458], [3.377, 1.341, 7.397], [9.694, 10.297, 14.892], [1.363, 6.176, 6.919], [8.604, 0.913, 14.674], [5.959, 2.256, 6.207], [5.571, 9.806, 12.575], [1.162, 3.162, 7.283], [6.44, 9.789, 7.165], [8.728, 5.726, 12.611], [1.168, 6.44, 10.146], [9.801, 10.294, 10.8], [8.837, 1.728, 7.427], [5.156, 6.067, 6.087], [8.263, 9.516, 8.983], [6.666, 4.734, 7.827], [5.213, 7.354, 9.285], [9.914, 4.761, 12.082], [4.788, 8.552, 5.54], [5.59, 2.051, 12.283], [4.811, 6.029, 10.122], [4.737, 2.256, 7.307], [7.194, 0.528, 10.877], [1.644, 3.34, 8.838], [6.424, 5.077, 6.233], [6.455, 0.66, 12.3], [7.635, 0.706, 13.401], [3.086, 2.386, 12.897], [9.416, 3.173, 11.965], [8.926, 6.031, 8.098], [8.643, 1.626, 9.035], [3.774, 10.405, 6.813], [4.314, 3.002, 11.991], [7.939, 6.631, 11.531], [4.245, 7.67, 8.044], [7.83, 5.786, 5.732], [5.212, 8.591, 10.327], [1.404, 4.589, 6.596], [0.072, 8.725, 12.74], [10.157, 8.749, 11.209], [8.938, 6.659, 6.587], [8.978, 0.225, 6.815], [9.232, 2.41, 14.58], [2.813, 1.052, 8.894], [0.029, 5.412, 10.739], [2.444, 2.324, 9.809], [1.503, 1.863, 11.052], [3.958, 5.95, 11.514], [6.68, 7.363, 12.2], [8.029, 9.513, 7.373], [7.272, 6.324, 15.899], [9.488, 1.519, 23.249], [4.241, 9.352, 22.148], [0.742, 7.914, 23.672], [5.99, 1.517, 23.249], [5.897, 10.271, 19.397], [9.488, 6.768, 23.248], [3.85, 6.798, 19.627], [2.49, 8.236, 21.855], [7.738, 9.355, 22.151], [2.49, 6.765, 23.245], [4.292, 4.077, 20.055], [0.736, 5.473, 23.614], [0.74, 4.102, 22.146], [9.531, 4.751, 19.364], [7.734, 5.475, 23.621], [9.572, 8.548, 18.974], [0.69, 9.179, 20.052], [7.741, 2.668, 23.675], [9.724, 8.06, 17.048], [5.99, 2.988, 21.86], [2.904, 0.137, 16.458], [7.741, 7.917, 23.675], [4.239, 7.914, 23.674], [7.738, 4.105, 22.149], [3.031, 4.595, 17.632], [9.172, 6.341, 16.267], [2.489, 8.279, 19.545], [4.19, 9.459, 20.032], [2.49, 2.985, 21.854], [4.238, 2.664, 23.673], [5.724, 7.069, 16.743], [7.735, 0.226, 23.624], [9.478, 0.266, 21.664], [9.465, 2.808, 18.988], [6.11, 8.124, 18.505], [0.742, 2.664, 23.673], [2.485, 0.261, 21.663], [2.543, 5.237, 19.499], [7.775, 9.518, 20.035], [3.443, 3.098, 15.704], [4.31, 1.482, 16.755], [2.076, 8.727, 15.12], [0.377, 4.343, 13.384], [9.85, 5.012, 17.484], [0.74, 9.352, 22.147], [9.488, 8.24, 21.86], [5.985, 0.265, 21.663], [0.736, 0.223, 23.616], [4.24, 4.103, 22.146], [2.486, 5.511, 21.662], [7.497, 4.349, 19.999], [2.094, 8.693, 17.633], [5.99, 6.766, 23.248], [5.984, 5.514, 21.662], [6.459, 6.554, 19.748], [9.482, 10.422, 18.34], [8.442, 6.789, 19.37], [4.24, 0.223, 23.619], [10.196, 6.759, 14.704], [5.991, 8.239, 21.86], [4.631, 1.567, 18.752], [9.477, 5.515, 21.662], [5.839, 3.304, 19.116], [8.959, 1.134, 19.705], [9.489, 2.99, 21.86], [2.49, 1.516, 23.246], [0.169, 8.632, 14.633], [4.239, 5.472, 23.618], [7.025, 1.585, 19.462], [5.95, 5.518, 18.234], [0.856, 4.218, 20.074], [6.675, 8.886, 15.612], [4.181, 8.397, 16.33], [0.798, 1.619, 13.366], [0.842, 8.007, 10.393], [5.326, 0.626, 15.158], [4.027, 4.268, 16.516], [2.846, 9.097, 16.372], [5.273, 3.417, 17.111], [7.634, 0.765, 15.988], [2.023, 1.315, 12.448], [1.2, 6.724, 19.268], [5.811, 10.488, 17.357], [6.394, 10.317, 15.925], [4.505, 5.535, 15.856]]}, "structure_after_r2SCAN": {"cell_angstrom": [10.5, 10.5, 29.0], "elements": "Si O O O O O O Si O Si O O Si O Si Si O O O O O O O Si O Si Si Si O Si O O Si O Si O O O Si Si O O O O O O Si Si O O O O O O Si Si O O O O O Si Si O O O O Si O Si O Si O Hf Hf O Hf Hf Hf O O Hf Hf O O Hf Hf O Hf O O O O O O O Hf O Hf Hf O O O Hf O O O O O O Hf O O Hf O O O Hf O O O Hf O O O Hf O Hf O O O O O O O Hf Hf O Hf Hf O O O O O O O O O P P O O P O O P O", "tags": "00010101010100010110011010101001110000010110100111100011001011001011111012222121222122121121212221111221221122111111122222211221112121211221211111111111111111", "positions_angstrom": [[4.192, 7.309, 6.447], [10.113, 2.678, 7.123], [5.676, 0.878, 5.325], [4.438, 4.624, 12.317], [7.445, 2.252, 6.83], [4.209, 7.35, 12.371], [2.158, 2.069, 6.601], [5.405, 8.374, 11.908], [2.629, 6.923, 6.219], [10.152, 2.936, 13.45], [1.363, 6.406, 8.547], [2.451, 5.916, 11.015], [7.486, 5.762, 8.781], [6.693, 7.176, 8.668], [5.198, 10.013, 6.144], [8.528, 0.278, 9.978], [8.448, 8.192, 6.58], [7.634, 5.538, 10.376], [8.903, 7.851, 10.93], [10.499, 6.681, 6.18], [5.989, 3.708, 5.457], [3.722, 2.988, 10.45], [2.38, 10.478, 12.686], [3.377, 1.341, 7.397], [9.206, 10.432, 15.04], [1.363, 6.176, 6.919], [8.271, 1.211, 14.908], [5.959, 2.256, 6.207], [5.551, 9.842, 12.567], [1.162, 3.162, 7.283], [6.44, 9.789, 7.165], [8.772, 5.835, 12.634], [1.189, 6.45, 10.156], [9.869, 10.284, 10.769], [8.837, 1.728, 7.427], [5.156, 6.067, 6.087], [8.263, 9.516, 8.983], [6.666, 4.734, 7.827], [5.213, 7.354, 9.285], [9.919, 4.824, 12.108], [4.788, 8.552, 5.54], [5.504, 2.063, 12.159], [4.831, 6.033, 10.13], [4.737, 2.256, 7.307], [7.343, 0.526, 11.049], [1.644, 3.34, 8.838], [6.424, 5.077, 6.233], [6.407, 0.722, 12.349], [7.27, 0.98, 13.675], [3.029, 2.463, 12.922], [9.386, 3.249, 12.014], [8.926, 6.031, 8.098], [8.643, 1.626, 9.035], [3.774, 10.405, 6.813], [4.253, 3.049, 11.981], [7.972, 6.69, 11.519], [4.245, 7.67, 8.044], [7.83, 5.786, 5.732], [5.207, 8.61, 10.307], [1.404, 4.589, 6.596], [0.024, 8.755, 12.82], [10.208, 8.759, 11.259], [8.938, 6.659, 6.587], [8.978, 0.225, 6.815], [9.147, 2.558, 14.641], [2.813, 1.052, 8.894], [0.05, 5.425, 10.749], [2.407, 2.309, 9.82], [1.495, 1.812, 11.078], [3.971, 5.974, 11.518], [6.71, 7.433, 12.17], [8.029, 9.513, 7.373], [6.809, 7.258, 16.854], [8.792, 2.459, 24.248], [3.544, 10.292, 23.147], [0.046, 8.853, 24.672], [5.293, 2.457, 24.249], [5.241, 11.198, 20.281], [8.792, 7.708, 24.247], [3.264, 7.728, 20.738], [1.794, 9.176, 22.855], [7.042, 10.295, 23.151], [1.794, 7.705, 24.244], [3.627, 4.941, 21.04], [0.04, 6.412, 24.614], [0.043, 5.042, 23.146], [8.793, 5.766, 20.363], [7.038, 6.415, 24.621], [8.766, 9.548, 20.118], [0.041, 10.038, 21.048], [7.044, 3.607, 24.674], [8.929, 9.014, 18.267], [5.294, 3.928, 22.859], [2.549, 1.067, 17.242], [7.044, 8.856, 24.675], [3.542, 8.853, 24.673], [7.042, 5.045, 23.149], [2.508, 5.542, 18.591], [8.697, 7.442, 17.196], [1.857, 9.239, 20.486], [3.548, 10.411, 21.019], [1.793, 3.925, 22.854], [3.541, 3.604, 24.673], [5.216, 8.003, 17.644], [7.038, 1.166, 24.623], [8.781, 1.206, 22.664], [8.747, 3.837, 19.954], [5.402, 9.185, 19.418], [0.046, 3.604, 24.672], [1.789, 1.201, 22.662], [1.909, 6.154, 20.482], [7.062, 10.476, 21.059], [3.003, 4.033, 16.654], [3.971, 2.405, 17.554], [1.523, 9.697, 15.994], [0.362, 4.422, 13.426], [9.097, 6.079, 18.487], [0.044, 10.292, 23.146], [8.792, 9.18, 22.859], [5.288, 1.205, 22.663], [0.04, 1.163, 24.616], [3.543, 5.043, 23.146], [1.79, 6.451, 22.662], [6.786, 5.25, 21.001], [1.717, 9.678, 18.533], [5.293, 7.705, 24.248], [5.287, 6.454, 22.661], [5.578, 7.607, 20.748], [8.814, 11.436, 19.446], [7.626, 7.778, 20.532], [3.544, 1.162, 24.619], [9.84, 7.591, 15.574], [5.294, 9.178, 22.86], [4.068, 2.354, 19.551], [8.781, 6.455, 22.662], [5.217, 4.199, 20.16], [8.299, 2.185, 20.752], [8.793, 3.929, 22.859], [1.793, 2.456, 24.246], [0.083, 9.112, 14.741], [3.543, 6.411, 24.618], [6.346, 2.526, 20.564], [5.294, 6.578, 19.179], [0.151, 5.245, 21.059], [6.216, 9.781, 16.585], [3.692, 9.292, 17.075], [0.724, 1.701, 13.42], [0.915, 8.016, 10.466], [5.009, 1.531, 15.989], [3.53, 5.208, 17.508], [2.383, 10.034, 17.21], [4.775, 4.374, 18.131], [7.454, 1.442, 16.312], [1.968, 1.37, 12.526], [0.701, 7.657, 20.101], [5.772, 11.69, 18.19], [6.119, 11.256, 16.739], [4.004, 6.443, 16.781]]}, "run_times": ["melt and quench of 2 cells with the learned potential PET-MAD, 64 runs (158 atoms): 2,179 to 6,415 s each on 4 vCPUs (AMD EPYC, Intel Xeon).", "r²SCAN relaxation, 128 runs (158 atoms): 103 to 735 s each on 16 vCPUs (AMD EPYC, Intel Xeon).", "HSE06 single point, 4 runs (158 atoms): 361 to 470 s each on 16 vCPUs (AMD EPYC)."]}